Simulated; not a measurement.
{"film": "amorphous SrTiO₃", "guest": "Ge", "method": "Plane-wave PAW DFT in our DFT code, at Γ, in fixed periodic cells with one added atom of the guest. Many starts were proposed by a learned potential, and r²SCAN found every structure here, with a cutoff of 330 eV, coarse grids and a held total spin. Energies are single points at those structures, with a free spin and the program's search for lower electronic states, in r²SCAN, r²SCAN+rVV10 and PBEsol at 570 eV, and in HSE06 and DD-PBE0 at 510 eV. (The cutoffs are smooth, and the program's warnings quote their upper ends, 10% higher.) Another method may prefer another site, spin or path than r²SCAN's. DD-PBE0 is PBE0 with 1/ε∞ of exact exchange, here 0.26. A full shell with a wide gap was tested for a magnetic state only in r²SCAN. There is no spin–orbit coupling, and no thermal or zero-point term. A cell's highest filled and lowest empty Kohn–Sham levels are given where they lie at the guest, shifted for its images, which can put them outside the gap.", "cells": "The film is modelled by 6 periodic cells, with no surface, which were chosen from 8 for a low energy and a wide gap. First the learned potential PET-MAD-S 1.6 quenched them from the melt at a median rate of about 60 K/ps, with springs to keep hot anions from pairing. r²SCAN, in an earlier build of our DFT code, then aged each by keeping whichever of over 100 local disturbances lowered it, and r²SCAN+rVV10 relaxed it to zero stress. This record uses 2 of them.", "check_against_measurements": "We found no measured energy of solution or charge level to check these against. Ten ions' bonds in silica, two silicate glasses and As₂Se₃ were a mean of 3.7% from those in X-ray absorption, and mostly too long, which missed our mark of 3%. The measured ions have compensating charges nearby, which these lack, and six are in a glass of another composition.", "known_errors": "Cells scatter by a median 0.14 eV, and in 10 trials another seed's first search moved the stablest energy by a mean of 0.15 eV (each about 6% of a typical one), and at worst by 0.65 eV. In cells four times as large, 9 energies at charge +1 moved by a mean of 0.02 eV (about 1%), 16 at +2 by 0.10 eV (2%), and 10 at higher charges by 0.25 eV (5%), and at worst by 0.53 eV. About a tenth of charged sites have a potential that is centred away from the guest, and can be further off. VASP's r²SCAN, at the same structures, differed from 21 energies of solution by a mean of 0.04 eV (1.5%). A search twice as hard found a site over 0.1 eV lower for 16 of 81 charges, and ended that much higher for 3. Real films have rarer and deeper sites, and other defects, than a few small cells do, and their density may differ.", "film_alone": {"atoms_in_a_cell": {"O": 63, "Sr": 21, "Ti": 21}, "density_g_per_cm3": 4.22, "r²SCAN_permittivity_at_Γ_as_a_median_of_three_cells": {"static": 15.32, "optical": 3.8}, "gap_at_Γ_eV": {"r²SCAN": 3.57, "r²SCAN+rVV10": 3.56, "PBEsol": 3.17, "HSE06": 4.8, "DD-PBE0": 5.67}}, "definitions": "An energy of solution is that of moving one atom from its own crystal (diamond-type Ge, relaxed in each semilocal method on a dense mesh), or from the vacuum, to the lowest site found in a cell. Any electrons go to or from the middle of that method's gap. A real contact sets another Fermi level, and each eV higher adds the charge × 1 eV, so a negative energy needn't mean that the metal dissolves. A charge is the whole cell's, and needn't be the guest's oxidation state. Its images are corrected by Kumagai and Oba's scheme. Charges from 0 to +4 were tried. A learned potential relaxed over 100 starts in a cell, in its voids and its bonds, and at each charge r²SCAN relaxed the lowest few and some others. In cell 1 r²SCAN also started from low sites found there for Pd, Sb and W. In cell 2 r²SCAN also started from low sites found there for V, W and Au. The guest replaces no atom, so a slow reaction with the film could end lower. A charge has values only if r²SCAN leaves no loose electron, hole or spin in the film in at least half of the cells, though the film's own bonds may take up or give a pair of electrons. A level under 0 or over the gap lies in a band. Two of the film's atoms count as bonded up to 0.33 Å over their covalent radii's sum, unless both are Si, Ge, B or P and they share two or more N, O or C neighbours. A bond is listed as broken or made only if their distance also changes by over 0.5 Å, and a metal's contacts with metals, Si or Ge aren't listed.", "stablest_charge_at_mid-gap": {"r²SCAN": "+2", "PBEsol": "+2", "HSE06": "+4", "DD-PBE0": "+4"}, "its_mean_energy_of_solution_eV": {"from_the_free_atom": {"r²SCAN": -4.24, "r²SCAN+rVV10": -4.6, "PBEsol": -4.5, "HSE06": -4.4, "DD-PBE0": -4.47}}, "references'_moments_μB": {"the_free_atom": 2.0}, "mean_charge_levels_over_the_valence_edge_eV": {"r²SCAN": {"+4/+2": 1.66, "+2/0": 3.05}, "r²SCAN+rVV10": {"+4/+2": 1.64, "+2/0": 3.04}, "PBEsol": {"+4/+2": 1.46, "+2/0": 2.68}, "HSE06": {"+4/+2": 2.49, "+2/0": 3.81}, "DD-PBE0": {"+4/+2": 2.94, "+2/0": 4.27}}, "methods_agree_on": {"the_stablest_charge": false, "the_sign_from_its_crystal": true, "the_sign_from_the_free_atom": true}, "by_charge": {"0": {"mean_from_its_crystal_eV": {"r²SCAN": 2.18, "r²SCAN+rVV10": 1.98, "PBEsol": 1.84}, "mean_from_the_free_atom_eV": {"r²SCAN": -1.7, "r²SCAN+rVV10": -2.08, "PBEsol": -2.31, "HSE06": -1.4, "DD-PBE0": -1.41}, "r²SCAN_lowest_sites": {"cell 1": {"film's_bonds_changed": {"broken": {"Sr–O": 3}, "made": {"Sr–O": 2}}, "neighbours_Å": "O 1.89, O 1.92, Sr 3.35, Sr 3.41, Sr 3.57", "guest's_Bader_charge_e": 0.32, "cell's_moment_μB": 0, "highest_filled_level": {"over_the_film's_valence_edge_eV": 2.31, "share_on_the_guest": 0.38}}, "cell 2": {"film's_bonds_changed": {"broken": {"Sr–O": 3}, "made": {"Sr–O": 1}}, "neighbours_Å": "O 1.95, O 1.96, Sr 2.98, Sr 3.02, Sr 3.11", "guest's_Bader_charge_e": 0.2, "cell's_moment_μB": 0, "highest_filled_level": {"over_the_film's_valence_edge_eV": 2.33, "share_on_the_guest": 0.44}, "atoms_within_3.6_Å_of_the_guest_xyz": "O -0.07 -0.96 1.70; O 1.46 1.30 0.11; O -0.15 1.84 -2.02; Ti -2.03 -0.61 1.94; Sr -0.28 -0.51 -2.93; Sr -1.66 2.52 -0.07; O -2.49 -1.68 0.58; Sr 0.02 -3.10 -0.17; Ti 1.51 2.30 -1.52; Ti 1.51 -0.88 2.70; Sr 3.12 -0.66 -0.75; O 2.59 -1.66 1.50; O -2.44 1.19 2.11; O 2.16 0.83 -2.73; O -1.41 -2.55 -2.11"}}}, "+2": {"mean_from_the_free_atom_eV": {"r²SCAN": -4.24, "r²SCAN+rVV10": -4.6, "PBEsol": -4.5, "HSE06": -4.22, "DD-PBE0": -4.27}, "r²SCAN_lowest_sites": {"cell 1": {"charge_correction_in_that_eV": 0.27, "film's_bonds_changed": {"broken": {"Sr–O": 5, "Ti–O": 1}, "made": {"Sr–O": 6}}, "neighbours_Å": "O 1.85, O 1.91, O 1.96", "guest's_Bader_charge_e": 1.26, "cell's_moment_μB": 0, "highest_filled_level": {"over_the_film's_valence_edge_eV": 0.2, "share_on_the_guest": 0.41}, "atoms_within_3.6_Å_of_the_guest_xyz": "O 1.12 -1.47 0.04; O -0.42 -0.11 1.86; O -1.71 -0.55 -0.77; Ti -1.68 -0.74 -2.69; Sr 0.61 2.27 2.27; Sr -2.44 1.99 -0.90; O -0.40 -2.18 -2.48; Sr 2.12 -1.07 2.47; O 2.37 0.02 -2.55; O -0.25 0.12 -3.53; O -1.52 2.98 1.22; Ti -1.07 -1.36 3.12; Ti 1.20 -1.20 -3.17"}, "cell 2": {"charge_correction_in_that_eV": 0.35, "film's_bonds_changed": {"broken": {"Sr–O": 1}, "made": {"Sr–O": 1}}, "neighbours_Å": "O 1.84, O 1.93, O 1.93, Sr 3.36", "guest's_Bader_charge_e": 1.26, "cell's_moment_μB": 0, "highest_filled_level": {"over_the_film's_valence_edge_eV": 0.2, "share_on_the_guest": 0.39}}}}, "+3": {"mean_from_its_crystal_eV": {"r²SCAN": 0.62, "r²SCAN+rVV10": 0.47, "PBEsol": 0.6}, "mean_from_the_free_atom_eV": {"r²SCAN": -3.26, "r²SCAN+rVV10": -3.59, "PBEsol": -3.55, "HSE06": -3.55, "DD-PBE0": -3.62}, "r²SCAN_lowest_sites": {"cell 1": {"charge_correction_in_that_eV": 0.77, "film's_bonds_changed": {"broken": {"Sr–O": 2, "Ti–O": 2}, "made": {"Ti–O": 4, "Sr–O": 4}}, "neighbours_Å": "O 1.74, O 1.74, O 1.77, O 1.79", "guest's_Bader_charge_e": 2.41, "cell's_moment_μB": 1.0, "atoms_within_3.6_Å_of_the_guest_xyz": "O -1.70 -0.26 -0.23; O 0.94 1.36 -0.54; O 0.75 -1.59 -0.16; O 0.22 -0.08 1.78; Ti 0.45 -2.11 1.82; O -1.41 1.78 -1.85; Sr 2.53 1.11 1.49; Ti 0.28 1.79 -2.64; Sr -2.25 -0.12 2.39; O 1.07 0.28 -3.11; Ti -3.10 1.13 -0.82"}, "cell 2": {"charge_correction_in_that_eV": 0.88, "film's_bonds_changed": "none", "guest's_Bader_charge_e": 1.82, "cell's_moment_μB": 1.0, "guest's_Hirshfeld_moment_μB": 0.4, "highest_filled_level": {"over_the_film's_valence_edge_eV": 0.52, "share_on_the_guest": 0.35}, "lowest_empty_level": {"over_the_film's_valence_edge_eV": 1.7, "share_on_the_guest": 0.34}}}}}, "charges_with_no_value": {"+1": "In r²SCAN an electron lies in the film, away from the guest, in most or all of the cells."}, "doubts": ["Some of these results are doubtful; see the notes after them."], "notes_on_the_results": {"doubts": ["At charge +3 in cell 1, in r²SCAN, r²SCAN+rVV10, PBEsol, HSE06 and DD-PBE0, an electron lies in the film, away from the guest."]}, "run_times": ["the guest's starting places, by geometry alone, 2 runs: 6 s each on 4 vCPUs (AMD EPYC 9755).", "relaxations with a learned potential, and not DFT, 20 runs (106 atoms): 3 to 16 s each on one shared H100.", "relaxations at each charge, in r²SCAN at the searches' cutoff, in our DFT code, 2 runs (106 atoms): 115 to 138 s each on one H100.", "relaxations at each charge, in r²SCAN at the searches' cutoff, in our DFT code, 8 runs (106 atoms): 257 to 1,431 s each on 4 vCPUs (AMD EPYC 9755).", "single points in r²SCAN, then r²SCAN+rVV10, then PBEsol, with the search for lower states, in our DFT code, 10 runs (105 to 106 atoms): 117 to 787 s each on 8 vCPUs (AMD EPYC, AMD EPYC 9755).", "single points in HSE06, then DD-PBE0, with the search for lower states, in our DFT code, 2 runs (105 atoms): 17 to 21 s each on one H200.", "relaxations of the film with the guest taken out, in r²SCAN at the searches' cutoff, in our DFT code, 2 runs (105 atoms): 428 to 1,296 s each on 4 vCPUs (AMD EPYC 9755).", "single points in r²SCAN, with the search for lower states, in our DFT code (105 atoms): 203 s on 8 vCPUs (AMD EPYC 9755).", "single points in HSE06, then DD-PBE0, with the search for lower states, in our DFT code, 8 runs (106 atoms): 16 to 55 s each on one H100.", "the free atom in r²SCAN, in our DFT code (1 atoms): 193 s on 8 vCPUs (AMD EPYC).", "the free atom in r²SCAN+rVV10, in our DFT code (1 atoms): 156 s on 8 vCPUs (AMD EPYC).", "the free atom in PBEsol, in our DFT code (1 atoms): 48 s on 8 vCPUs (AMD EPYC).", "the free atom in HSE06, in our DFT code (1 atoms): 116 s on 8 vCPUs (AMD EPYC).", "the free atom in DD-PBE0, in our DFT code (1 atoms): 181 s on 8 vCPUs (AMD EPYC).", "the guest's own crystal, relaxed in r²SCAN, in our DFT code (2 atoms): 9 s on 8 vCPUs (AMD EPYC).", "the guest's own crystal, relaxed in r²SCAN+rVV10, in our DFT code (2 atoms): 16 s on 8 vCPUs (AMD EPYC).", "the guest's own crystal, relaxed in PBEsol, in our DFT code (2 atoms): 8 s on 8 vCPUs (AMD EPYC)."]}